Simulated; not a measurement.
{"formula": "KCoMoS3", "space_group": "P2_1/m", "property": "effective masses", "method": {"name": "r²SCAN without spin–orbit coupling or phonons, as the bare bands' conductivity masses, averaged over each edge's carriers at 300 K", "program": "The DFT code and BoltzTraP2 26.3.1"}, "notes": ["A carrier's mass is the harmonic mean over directions.", "The distance to the next band is the least at one k-point, among the states within 0.1 eV of the edge.", "The moments are held in their order, which a real crystal may have lost at 300 K. Another order, even of nearly the same energy, can halve or double a heavy mass.", "Values are capped at 50 mₑ. A heavier mass is only rough, and the interpolation's noise can make it far too light.", "The remaining notes are on the crystal's structure and ground state.", "r²SCAN's large moments can open a gap in a chalcogenide or pnictide of Fe, Co or Ni that is really a metal, as FeSe is, though a real gap may also be over twice as wide.", "r²SCAN can choose the wrong magnetic order, or give one to a crystal that really has none.", "r²SCAN puts the magnetic metals Cr, Fe and Co too low in energy beside many of their compounds, so this crystal's energy above the hull may be too high."], "caution": "Some of these results are doubtful; see the notes after them.", "structure": {"cell": {"a": 8.272, "b": 3.624, "c": 9.063, "beta": 113.83}, "sites": [["K", "2e", 0.2333, 0.25, 0.2521], ["Co", "2e", 0.0796, 0.25, 0.6042], ["Mo", "2e", 0.6903, 0.25, 0.1668], ["S", "2e", 0.1179, 0.25, 0.8593], ["S", "2e", 0.5289, 0.25, 0.861], ["S", "2e", 0.7804, 0.25, 0.4535]], "relaxed_in": "r²SCAN", "starting_structure": "a calculated one from the Alexandria database"}, "values": {"electron_mass_mₑ": 3.3, "electron_masses_by_direction_mₑ": {"along b": 1.2, "along [101]": 11, "at 6° from [10−1]": "over 50"}, "electron_density_of_states_mass_mₑ": 3.8, "effective_density_of_conduction_states_at_300_K_per_cm3": 1.9e+20, "distance_to_the_next_conduction_band_of_its_spin_eV": 0.18, "hole_mass_mₑ": 2.3, "hole_masses_by_direction_mₑ": {"along b": 1.3, "along [101]": 1.8, "at 6° from [10−1]": "over 50"}, "hole_density_of_states_mass_mₑ": 2.4, "effective_density_of_valence_states_at_300_K_per_cm3": 9.5e+19, "distance_to_the_next_valence_band_of_its_spin_eV": 0.18}, "ground_state": {"method": "r²SCAN", "program": "dft", "energy_above_hull_meV_per_atom": 41, "magnetic_order": "antiferromagnetic"}, "notes_on_the_results": {"notes": ["Electrons: 1.23 mₑ along b, 11.2 along [101] and 27000 at 6° from [10−1], with a harmonic mean of 3.33. Their density-of-states mass, with all bands and valleys, is 3.80 mₑ. At the edge's own wavevector, the next band of its spin lies 0.19 eV higher. Among the states within 0.1 eV of the edge, that vertical distance falls to about 0.18 eV.", "Holes: 1.32 mₑ along b, 1.77 along [101] and 1400 at 6° from [10−1], with a harmonic mean of 2.27. Their density-of-states mass, with all bands and valleys, is 2.42 mₑ. At the edge's own wavevector, the next band of its spin lies 0.38 eV lower. Among the states within 0.1 eV of the edge, that vertical distance falls to about 0.18 eV.", "HSE06 puts a band edge in another valley, so the masses may differ from these.", "The gap of these bands, 0.36 eV, is well under HSE06's, 1.54, but HSE06 can overstate the gaps of such compounds, so either may be the nearer.", "The real crystal may be a metal, without these band edges.", "The magnetic cell is twice as large as the crystal's primitive cell. That folds the bands, so the next band can be the same one, brought from another wavevector."], "on_the_method": {"known_error": "We have no test on magnets or on bands as narrow as its electrons', whose masses depend strongly on the functional, and whose real carriers often hop as small polarons."}}, "run_times": {"this_property": ["r²SCAN single point with band energies, 6 runs (24 atoms, 96 k-points, spin-polarised): from 26 s (bands at 1 k-point) to 2.9 min (bands at 320 k-points) on 16 vCPUs (Intel Xeon), summing to 9.4 min.", "BoltzTraP2, band interpolation and Boltzmann transport (24 atoms, 18 bands, 295 irreducible k-points): 5 s on 4 vCPUs (Intel Xeon).", "Together these used 2.5 vCPU-hours."]}}